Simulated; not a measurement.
{"property": "migration barrier of a dopant or an impurity", "host": "Si3N4", "host_structure": "β-phase", "guest": "O", "defect": "interstitial O", "charge": -2, "unpaired_electrons": 0, "choice_of_charge": "A rough first look in r²SCAN tried the charges +2, 0 and −2, and set aside +2, for which it had no lowest form that held its carriers. This one was taken as the lowest of the rest over part of the gap. It needn't be the stable one at a given Fermi level.", "definition": "The highest point of the lowest path that was found on which the guest can travel without end in at least one direction, counted from the defect's lowest form (a form is a relaxed local minimum), at a fixed charge and spin. As for diffusion in equilibrium, the path needn't pass through that form, though a guest that starts there has to get out of it first. The guest may take a host atom's site while that atom stays beside it (within 3.3 Å for the lowest form, unless the path has a lower one, and about 4.3 Å on the way, or 0.3 Å more in the larger cell). It leaves out the energy to form the defect, and any trapping at others.", "method": "Plane-wave PAW DFT in our DFT code, on the host's r²SCAN lattice, with the supercell fixed and all atoms free. Forms were relaxed from many starts and joined by climbing-image elastic bands, in r²SCAN at 420 eV, in 126 sites with one mean-value k-point. The search then went on from its low forms and hops in 280 sites with the Γ point. In all it took 116 relaxations and 77 bands in r²SCAN. r²SCAN's barrier is from single points on the deciding structures, at 520 eV with one mean-value k-point. HSE06's adds to each of those the change from r²SCAN to HSE06 in the 126-site cell, where both relaxed the forms and the bands. HSE06 had no search of its own. The barrier has no spin polarisation. Single points at 420 eV, with the searches' k-points, then tested the lowest form and the highest saddle against r²SCAN's triplet and, if that lay under 2.5 eV above, against a start with opposite spins. Warnings about magnetism can come from those. A charged cell has a uniform background, and no correction, which would nearly cancel in a barrier. There is no zero-point, thermal, spin–orbit or added dispersion term.", "known_errors": "Against measured barriers of interstitials, r²SCAN missed 13 in covalent semiconductors, mostly silicon, by 0.11 eV on average (at worst 0.75 too low); 5 of H, Li and He in TiO₂, SnO₂ and In₂O₃ by 0.42 eV on average (at worst 1.15 too low); and 10 loosely measured ones, most in nitrides, by 0.43 eV on average (at worst 1.15 too low). HSE06 did about as well. None was of a halogen or in HfO₂, ZrO₂ or Al₂O₃, and a measured barrier can include trapping or be along a harder direction. The search can miss a lower form or path. A second one, with other random starts and twice the effort, moved 3 of 97 barriers by over 0.1 eV. VASP, on the same structures, came within 0.02 eV of 18 r²SCAN barriers of closed-shell defects in hosts with a gap, on average, and 0.11 at worst.", "migration_barrier_eV": {"r2SCAN": 0.56, "HSE06": 0.57}, "r2SCAN_barrier_is_for_travel": "along [0 0 1]", "directions": {"about": "These are r²SCAN's as relaxed, and those by extent count from form A. Directions and planes are in the conventional cell, and stand for their equivalents, which together may span more dimensions than one path does. All but the lowest had a lighter search, and so are upper bounds.", "r2SCAN_barriers_by_extent_of_travel_eV": {"along [0 0 1]": 0.57, "in all three dimensions": 2.56}}, "path": {"about": "Structures and energies here are r²SCAN's as relaxed, before the final single points, and energies count from form A. A letter stands for all of a form's copies by symmetry, and a hop may be taken either way. Up to five of the lowest forms are listed, with those on the path. Other atoms than those named may lie well off their sites.", "forms": {"A": {"r2SCAN_energy_eV": 0.0, "is": "O between the sites. Nearest to the guest are 1 Si at 1.62 Å and 1 Si at 1.88 Å."}, "B": {"r2SCAN_energy_eV": 0.14, "is": "O between the sites. Nearest to the guest are 2 Si at 1.75 to 1.76 Å."}, "C": {"r2SCAN_energy_eV": 0.37, "is": "O between the sites. Nearest to the guest are 3 Si at 1.72 to 1.80 Å."}, "D": {"r2SCAN_energy_eV": 0.54, "is": "O between the sites. Nearest to the guest are 3 Si at 1.78 to 1.85 Å and 2 N at 2.20 to 2.22 Å."}, "E": {"r2SCAN_energy_eV": 0.58, "is": "O between the sites. Nearest to the guest are 3 Si at 1.82 to 1.88 Å and 3 N at 2.21 to 2.25 Å."}}, "hops": [{"hop": 1, "between": ["A", "B"], "largest_moves": "O by 1.4 Å", "r2SCAN_energies_along_it_eV": [0.0, 0.07, 0.27, 0.57, 0.14], "is_the_highest": true}, {"hop": 2, "between": ["A", "B"], "largest_moves": "Si by 1.2 Å and O by 1.0 Å", "r2SCAN_energies_along_it_eV": [0.0, 0.07, 0.12, 0.08, 0.23, 0.52, 0.34, 0.14]}], "a_sequence_of_hops_that_repeats": [1, 2], "at_the_highest_saddle": "Nearest to the guest are 1 Si at 1.63 Å."}, "r2SCAN_as_relaxed_by_sites_in_the_supercell_eV": {"126": 0.53, "280": 0.57, "126, for the larger cell's form and saddle": 0.53}, "structures": {"about": "The cells are the host's r²SCAN ones. The atoms are those within 4.5 Å of the guest, in Å from it, as r²SCAN relaxed them. The saddle needn't lie beside the lowest form.", "space_group": "P6_3/m (176)", "conventional_cell_ang": [[7.605, 0.0, 0.0], [-3.803, 6.587, 0.0], [0.0, 0.0, 2.906]], "supercell_ang": [[0.0, 0.0, 14.528], [15.211, 0.0, 0.0], [-7.606, 13.173, 0.0]], "lowest_form": ["O 0.00 0.00 0.00", "Si -1.45 -0.73 0.00", "Si 1.71 -0.76 0.00", "N 0.82 -2.27 0.00", "N 2.11 0.08 -1.49", "N 2.11 0.08 1.49", "N 1.16 2.35 0.00", "N -2.62 0.54 0.00", "N -1.52 -1.69 -1.46", "N -1.52 -1.69 1.46", "Si -0.03 -2.56 -1.48", "Si -0.03 -2.56 1.48", "Si -0.47 2.94 0.00", "Si 1.93 1.79 -1.46", "Si 1.93 1.79 1.46", "N -1.29 2.48 -1.46", "N -1.29 2.48 1.46", "Si -2.70 1.45 -1.45", "Si -2.70 1.45 1.45", "N 0.80 -2.01 -2.92", "N 0.80 -2.01 2.92", "Si 2.15 -0.91 -2.90", "Si 2.15 -0.91 2.90", "N 1.10 2.26 -2.92", "N 1.10 2.26 2.92", "N 3.39 -1.87 0.00", "N -2.66 0.47 -2.89", "N -2.66 0.47 2.89", "Si -2.46 -1.27 -2.84", "Si -2.46 -1.27 2.84", "Si -0.49 2.95 -2.91", "Si -0.49 2.96 2.91"], "highest_saddle": ["O 0.00 0.00 0.00", "Si 1.14 1.06 0.50", "Si 1.81 -1.14 -0.79", "N 2.27 -0.29 0.66", "N 0.92 2.14 -0.91", "N 0.58 -2.37 -0.88", "Si -0.28 -2.67 0.58", "N -1.57 2.25 0.57", "N 0.77 1.85 2.04", "N -1.90 -2.05 0.59", "Si -0.71 2.68 -0.89", "N 1.86 -0.21 -2.29", "N -2.93 0.19 -0.87", "N 0.56 -2.21 2.05", "Si 2.00 -1.23 2.06", "Si -2.90 1.14 0.57", "Si -2.69 -1.53 -0.86", "Si 1.71 1.53 -2.30", "Si -0.74 2.66 2.04", "N -2.88 0.19 2.03", "N -1.54 2.17 -2.33", "N -1.86 -2.00 -2.31", "Si -0.28 -2.73 -2.31", "Si -2.70 -1.54 2.03", "Si -2.93 1.14 -2.32", "N 3.26 2.16 0.59", "N 1.93 -0.26 3.51", "N 3.27 -2.21 -0.89", "Si 1.70 1.46 3.44", "N 0.88 1.96 -3.79", "Si 1.91 -1.17 -3.73", "N 0.52 -2.21 -3.77", "Si -0.27 -2.70 3.48", "N -1.56 2.19 3.50", "N -1.87 -1.99 3.49", "N -0.50 -4.41 0.60"]}, "warnings_in_any_run_including_those_set_aside": {"cutoff_below_recommended": "The cutoff of 420 eV is below the recommended 500 eV.", "lost_moment": "An atom or the cell lost its initial magnetic moment.", "neb_end_point": "The first end point is at least 0.123 eV higher than another geometry on the same side of the energy maximum, so the barrier from this end point is underestimated."}, "run_times": ["a first look at one charge, with several r²SCAN relaxations side by side, in our DFT code (127 atoms): 363 s on 16 vCPUs (AMD EPYC).", "a stretch of the search, which is many r²SCAN relaxations and elastic bands, in our DFT code, 4 runs (127 to 281 atoms): 1,056 to 6,338 s each on 16 vCPUs (AMD EPYC).", "r²SCAN single point, in our DFT code, 3 runs (127 atoms): 19 to 26 s each on 16 vCPUs (AMD EPYC).", "r²SCAN single point, at the higher cutoff and on the finer mesh, in our DFT code, 4 runs (281 atoms): 44 to 79 s each on 16 vCPUs (AMD EPYC).", "relaxations in r²SCAN and then in HSE06, in our DFT code, 2 runs (127 atoms): 80 to 81 s each on 16 vCPUs (AMD EPYC).", "elastic bands in r²SCAN and then in HSE06, with their ends' relaxations, in our DFT code, 2 runs (127 atoms): 388 to 423 s each on 16 vCPUs (AMD EPYC).", "HSE06 single point, in our DFT code (127 atoms): 69 s on 16 vCPUs (AMD EPYC).", "r²SCAN single points that test a closed shell against spin-polarised states, in our DFT code, 3 runs (127 to 281 atoms): 64 to 146 s each on 16 vCPUs (AMD EPYC, Intel Xeon)."]}